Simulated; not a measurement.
{"property": "adsorption energy", "adsorbate": "Hhfac", "adsorbate_name": "hexafluoroacetylacetone (enol)", "adsorbate_formula": "C5H2F6O2", "surface": "bare Ir(111)", "series": ["Adsorption of the β-diketones on bare Ir(111), changing the end groups", "Adsorption of Hhfac on the close-packed faces of bare metals, changing the metal"], "definition": "The energy of the slab with one adsorbate, less those of the relaxed clean slab and the free adsorbate, so that a negative one means binding. It has no zero-point, thermal or spin–orbit term.", "method": "Plane-wave PAW DFT, with a dipole correction and Gaussian smearing of 0.2 eV, extrapolated to none. r²SCAN+rVV10 relaxed the slabs at a cutoff of 570 eV with a shifted 2×2 mesh, and their energies are single points with a shifted 3×3 mesh. rev-vdW-DF2 and vdW-DF2 each relaxed the lowest structure and its references again, with no search of its own (so a looser form may be lower in it) and with the slab scaled to its own lattice, at 510 eV (570 for vdW-DF2). The free adsorbate is in a box, at Γ with 0.01 eV of smearing, relaxed from a conformer that the learned potential OrbMol chose. The DFT code's cutoffs are the middle of a smooth edge, and its single points have its search for lower electronic states. The slab's runs have no spin.", "slab": "The slab was cut from the bulk crystal, with 4 atomic layers. The lowest 2 are held at the bulk's places. Its cell has 64 Ir, and one adsorbate on one side, which is 0.98 per nm².", "search": "The learned potential PET-MAD with D3 and another learned potential proposed poses from 240 starts and 48 further moves. DFT took a few steps in 10 trials, and went on to relax 2. The search was for the whole molecule, and didn't look for its reactions, whose products may lie much lower. Starts were put in contact, so a barrier may lie between the gas and a structure here.", "known_errors": "Against 16 measured energies of NH₃ and small organic molecules on Cu, Ag, Au and Pt, r²SCAN+rVV10 failed our check. It missed them by 0.22 eV on average (31% of their mean), always binding too strongly, and changes between like cases by 0.22 eV (42%). The other methods' errors in the energies were 11% in rev-vdW-DF2, 34% in vdW-DF2 and 55% in RPBE (4 cases). None of those adsorbates had F. Against the RPA on its own structures, on Cu, Ru, Mo and TiN, r²SCAN+rVV10 bound molecules more strongly by 0.42 eV on average (44%, in 38 cases), and atoms and radicals by 0.45 eV (12%, in 17). rev-vdW-DF2 did so by 21% and 13%. In 70 random cases, two searches that were at least as thorough as this one differed by over 0.05 eV in five (by up to 1.2 eV, or about 50%), and in a sixth only one of them found a minimum with the molecule whole. So a lower structure is missed in a few per cent or more. In 25 cases, 1.3 to 2 times the area moved the energy by 0.02 eV on average (1%), and 0.19 at most. On ten metallic faces two more held layers moved CO's and O's energies by 0.06 eV on average (2%), and by 0.13 at most. ", "log10_of_the_desorption_rate_per_s": {"about": "Only an estimate, which takes the binding energy for the barrier. Its prefactor of 1e16 per second is assumed, and could be off by two or three powers of ten. Each 0.1 eV of error in the energy is about another, and r²SCAN+rVV10 mostly binds too strongly, so the true rate is probably higher, and may lie outside the range. A reaction may come first.", "150 °C": {"r²SCAN+rVV10": -9, "range_over_the_functionals": [-9, 11]}, "300 °C": {"r²SCAN+rVV10": -2, "range_over_the_functionals": [-2, 12]}}, "in_r²SCAN+rVV10": {"geometry": {"about": "A bond here is a distance within 0.4 Å of the sum of two covalent radii, or 0.3 Å with H.", "binding": "3 of its C are each bonded to 1 Ir of the surface; 2 of its O are each bonded to 1 Ir of the surface.", "bonds_to_the_surface": {"adsorbate C (which had bonds to 2 C and 1 O) to surface Ir": {"ang": [2.12, 2.15], "bond_index_ICOBI": [0.48, 0.56]}, "adsorbate O (which had bonds to 1 C) to surface Ir": {"ang": [2.04], "bond_index_ICOBI": [0.42]}, "adsorbate C (which had bonds to 2 C and 1 H) to surface Ir": {"ang": [2.16], "bond_index_ICOBI": [0.44]}, "adsorbate O (which had bonds to 1 C and 1 H) to surface Ir": {"ang": [2.43], "bond_index_ICOBI": [0.15]}}, "height_of_its_lowest_O_over_the_outermost_Ir_ang": 1.98, "its_most_changed_bonds_free_and_adsorbed_ang": {"C–O": [[1.233, 1.391], [1.307, 1.402]], "C–C": [[1.363, 1.439], [1.428, 1.486], [1.541, 1.526], [1.518, 1.52]], "C–F": [[1.324, 1.338], [1.338, 1.346], [1.337, 1.341], [1.345, 1.349]]}, "largest_move_in_the_slab_but_for_H_ang": {"Ir": 0.22}, "shortest_distance_to_its_periodic_images_ang": 4.07}, "parts_of_the_energy_eV": {"straining_the_slab": 0.46, "straining_the_adsorbate": 2.64, "between_its_periodic_images_without_the_slab": -0.01, "joining_the_two_in_those_shapes": -5.15}, "rVV10's_term_within_the_whole_eV": -0.94, "bader_charges_e": {"net_on_the_adsorbate's_atoms": -0.75, "at_its_closest_bonds_before_and_after": {"adsorbate O (which had bonds to 1 C)": [-1.15, -1.04], "adsorbate C (which had bonds to 2 C and 1 O)": [0.7, 0.46], "adsorbate C (which had bonds to 2 C and 1 H)": [0.01, -0.08], "adsorbate O (which had bonds to 1 C and 1 H)": [-1.16, -1.11]}}, "dipole_of_the_free_adsorbate_debye": 0.79, "work_function_clean_and_covered_eV": [5.63, 5.66], "d_band_centre_of_the_clean_site_from_the_fermi_level_eV": {"Ir": -2.32}, "other_relaxed_structures": [{"binding": "3 of its C are each bonded to 1 Ir of the surface; 2 of its O are each bonded to 1 Ir of the surface.", "closest_bonds": ["adsorbate C (which had bonds to 2 C and 1 O) to surface Ir, 2.12 Å", "adsorbate C (which had bonds to 2 C and 1 H) to surface Ir, 2.14 Å"], "energy_from_the_same_zero_eV": -2.0}], "structure": {"about": "In Å, from the slab's nearest atom, with z along the outward normal.", "cell_ang": [[10.844, 0.0, 0.0], [-5.422, 9.391, 0.0], [0.0, 0.0, 28.0]], "adsorbate": ["O -0.34 -0.33 1.98", "C -0.65 -1.69 2.04", "C 0.58 -2.52 2.15", "C 1.91 -1.97 2.21", "O 2.18 -0.60 2.33", "C 2.92 -2.72 3.06", "F 2.80 -4.05 2.95", "F 2.73 -2.40 4.35", "F 4.19 -2.39 2.76", "C -1.64 -1.93 3.17", "F -1.09 -1.57 4.35", "F -2.77 -1.22 3.02", "F -1.97 -3.23 3.27", "H 0.46 -3.52 2.56", "H 1.27 -0.18 2.37"], "nearest_atoms_of_the_slab": ["Ir 0.00 0.00 0.00", "Ir 1.49 -2.47 0.19", "Ir -1.31 -2.36 0.12", "Ir 2.78 -0.05 0.03", "Ir 4.18 -2.42 -0.03", "Ir 0.05 -4.78 -0.03", "Ir 2.79 -4.78 -0.02", "Ir -2.71 -0.03 -0.03", "Ir 1.43 2.33 -0.01", "Ir -1.31 2.32 -0.03", "Ir -3.99 -2.40 -0.02", "Ir -2.65 -4.74 -0.01", "Ir 5.48 -0.04 -0.01", "Ir 5.50 -4.76 -0.02"]}}, "as_the_other_functionals_relaxed_it": {"rev-vdW-DF2": {"lattice_longer_by_percent": 0.6, "binding": "3 of its C are each bonded to 1 Ir of the surface; 1 of its O is bonded to 1 Ir of the surface.", "bond_from_its_C_to_Ir_ang": 2.14}, "vdW-DF2": {"lattice_longer_by_percent": 4.0, "binding": "1 of its O is bonded to 1 Ir of the surface; 3 of its C are each bonded to 1 Ir of the surface.", "bond_from_its_O_to_Ir_ang": 2.11}}, "orbital_levels_from_the_vacuum_eV": {"about": "An empty level within 1.2 eV of the vacuum is left out.", "r²SCAN+rVV10": {"free_adsorbate": {"highest_filled": -7.6, "lowest_empty": -3.84}}}, "runs_below": "They are those on the slab with its adsorbate, and any that ran out of memory. The references' had like inputs, and are left out with their warnings. The first steps were stopped after six on purpose, which the DFT code can call a failure.", "run_times": ["relaxations with a learned potential, and not DFT (79 atoms): 55 s on one shared H100.", "search for poses with the learned potential PET-MAD-S 1.6.0 and D3 (79 atoms): 1,021 s on 16 vCPUs (AMD EPYC).", "r²SCAN+rVV10 first steps from several poses in the DFT code, 3 runs (79 atoms): 573 to 1,261 s each on 8 vCPUs (Intel Xeon).", "r²SCAN+rVV10 relaxation (79 atoms): 236 s on 8 vCPUs (AMD EPYC).", "r²SCAN+rVV10 single point, 2 runs (79 atoms): 421 to 1,489 s each on 8 vCPUs (AMD EPYC, Intel Xeon).", "rev-vdW-DF2 relaxation (79 atoms): 128 s on 8 vCPUs (AMD EPYC).", "rev-vdW-DF2 single point (79 atoms): 125 s on 8 vCPUs (AMD EPYC).", "vdW-DF2 relaxation (79 atoms): 398 s on 8 vCPUs (AMD EPYC).", "vdW-DF2 single point (79 atoms): 270 s on 8 vCPUs (Intel Xeon)."]}